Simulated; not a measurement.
{"formula": "GaP", "space_group": "F-43m", "property": "an insulator's onset of absorption, refractive index and limiting solar efficiency", "method": {"name": "an absorption spectrum, starting from the crystal as relaxed in r²SCAN", "program": "dft", "settings": {"gap": "G0W0", "wavelength": 589, "thickness": 500}, "run_in": "r²SCAN", "by_quantity": ["optical gap: r²SCAN with independent particles and G₀W₀'s gap, where absorption reaches 1 per μm; by direct transitions alone, 0.52 eV above the indirect gap", "band gap: G₀W₀ from r²SCAN", "birefringence: r²SCAN with independent particles and G₀W₀'s gap, at 589 nm; in size", "birefringence: r²SCAN with independent particles and G₀W₀'s gap, at long wavelengths; in size", "electronic permittivity: r²SCAN with independent particles and G₀W₀'s gap", "refractive index: r²SCAN with independent particles and G₀W₀'s gap, at 589 nm", "refractive index: r²SCAN with independent particles and G₀W₀'s gap, at long wavelengths"], "in_general": "Direct transitions are summed as independent particles, usually on r²SCAN's bands, and all are moved by one shift, to the chosen method's least direct gap. Excitons, local fields, phonons and spin–orbit coupling are left out. Abbe numbers are typically a quarter too high, and absorption near the edge is often only half the measured. The DFT code gives the shifted dielectric function and the gap's transitions, from few k-points, since it interpolates by k·p theory. Our own scripts work out the absorption, indices, Kane energy and a film's limiting efficiency under NREL's ASTM G173 spectrum.", "caveats": ["A shift to G₀W₀'s gap, with no excitons to draw the absorption back down, tends to make the index and its dispersion too low, most where the gap is wide."]}, "notes": ["A shift to G₀W₀'s gap, with no excitons to draw the absorption back down, tends to make the index and its dispersion too low, most where the gap is wide. Our tests of the index and the Abbe number were with HSE06's gap."], "values": {"photon_energy_at_which_absorption_reaches_1_per_μm_in_eV": "2.93 (by direct transitions alone, 0.52 eV above the indirect gap)", "height_of_the_onset_of_absorption_above_the_band_gap_in_eV": 0.52, "Kane_energy_of_the_transition_across_the_least_direct_gap_in_eV": 16.88, "spread_of_the_onset_of_absorption_between_polarisations_in_eV": 0, "absorption_coefficient_at_589_nm_in_per_μm": 0, "limiting_solar_efficiency_of_a_film_500_nm_thick_in_%": 4.2, "refractive_index_at_589_nm": 3.2, "refractive_index_at_589_nm_if_that_lies_below_the_direct_gap": 3.2, "long-wave_refractive_index_by_independent_particles": 2.95, "electronic_permittivity_by_independent_particles": 8.7, "birefringence_at_589_nm": 0, "birefringence_at_589_nm_if_that_lies_below_the_direct_gap": 0, "long-wave_birefringence_by_independent_particles": 0, "Abbe_number": null, "band_gap_by_G₀W₀_to_which_the_spectrum_is_moved_in_eV": 2.42}, "structure": {"cell": {"a": 5.451}, "sites": [["Ga", "4a", 0, 0, 0], ["P", "4c", 0.25, 0.25, 0.25]], "relaxed_in": "r²SCAN", "starting_structure": "a measured one from the Crystallography Open Database"}, "notes_on_the_results": {"notes": ["Optical spectrum by independent particles, in the DFT code with r²SCAN, without excitons, local fields, phonons or spin–orbit coupling. Every transition is moved up by 0.53 eV, which makes the least direct gap the same as in G₀W₀ from r²SCAN, 2.89 eV. The band gap in G₀W₀ from r²SCAN is 2.42 eV, and without phonons nothing is absorbed between the two.", "The transition across r²SCAN's least direct gap, at Γ, is allowed: its Kane energy 2|p|²/m is 16.88 eV, as a mean over polarisations. That is summed over the 3 transitions within about 0.03 eV of the lowest.", "Averaged over polarisations, absorption reaches 1 per μm (10⁴ cm⁻¹) at 2.93 eV, which is 0.52 eV above the band gap of 2.42 eV, and 10 per μm at 3.65 eV. At 589 nm (2.10 eV) there is none.", "Up to 10 eV, the mean ε₂ has a peak of 36 at 5.4 eV.", "With the ions held, the mean permittivity is 8.70 in the static limit, for a long-wave index of 2.95. At 589 nm the refractive index is 3.20. The index rises by 0.2228 from 656 to 486 nm, for an Abbe number of 9.9, which doesn't count, since with phonons the crystal would absorb some of that light across its indirect gap.", "Sunlight (AM1.5G) offers 7.3 mA/cm² above the band gap of 2.42 eV, of which a film 500 nm thick on a mirror, with no reflection at its front, absorbs 2.2 by direct transitions. With only the radiative loss of a perfect absorber with that gap, the film's efficiency would be 4.2%."]}, "run_times": {"this_calculation": ["G₀W₀@r²SCAN quasiparticle energies with their ground state, 7 runs (2 atoms): from 2 s (2×2×2 k-mesh, 101 bands, 100 eV screening cutoff) to 1.8 min (2×2×2 k-mesh, 1,365 bands, 600 eV screening cutoff) on 4 vCPUs (Intel Xeon), summing to 4.1 min.", "r²SCAN single point with band energies (2 atoms, 6×6×6 k-mesh, bands at 25 k-points): 1 s on 4 vCPUs (Intel Xeon).", "r²SCAN single point with independent-particle optics, 2 runs (2 atoms, 432 k-points): 2 s (1 k-point for the optics, 5 empty bands) and 6 s (9 empty bands) on 4 vCPUs (Intel Xeon).", "Together these used 17 vCPU-minutes."]}}